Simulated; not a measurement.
{"formula": "Rb3Sm2YTe6", "space_group": "C2/m", "property": "band gap", "method": {"name": "HSE06, without phonons or spin–orbit coupling", "program": "our DFT code", "known_error": "In our tests on six semiconductors with 4f electrons in the core, HSE06's gap was narrower than the measured one, mostly an edge of absorption, by 0.35 eV on average and by up to 0.6."}, "notes": ["Spin–orbit coupling, which is left out, may narrow this gap.", "In our tests on 257 tellurides, it took 0.2 eV off the gap in the median, and up to 0.6.", "HSE06's band edges were sought on its k-mesh, at points where the ground state's bands lie at or near their edges, and where its own levels pointed to a narrower gap. So a place that symmetry doesn't fix is usually taken from those bands, and is only rough.", "Real 4f levels can lie within the gap, and absorb light below it.", "The gap with spin–orbit coupling isn't calculated, since our PAW files with 4f electrons in the core are only scalar-relativistic.", "Coordinates of k are in the reciprocal axes of the conventional cell.", "The remaining notes are on the crystal's structure and ground state.", "Sm is calculated as trivalent, with its 4f electrons held in the core, so their moment and levels are left out. Its PAW file is pslibrary's, regenerated with an added f projector that was set by agreement with VASP.", "Sm's empty 4f level may really lie below the conduction band, and narrow the gap."], "structure": {"cell": {"a": 7.852, "b": 13.6, "c": 8.838, "beta": 107.23}, "sites": [["Rb", "2a", 0, 0, 0], ["Rb", "4g", 0, 0.3319, 0], ["Sm", "4h", 0, 0.1665, 0.5], ["Y", "2d", 0, 0.5, 0.5], ["Te", "4i", 0.2391, 0, 0.7049], ["Te", "8j", 0.2327, 0.3353, 0.7042]], "relaxed_in": "r²SCAN+rVV10", "starting_structure": "a calculated one from the Alexandria database"}, "values": {"band_gap_eV": 1.93, "gap_type": "indirect", "valence_top_at": "Γ", "conduction_bottom_at": "zone-boundary point k = (0, 1, 0)", "least_direct_gap_eV": 2.55, "least_direct_gap_at": "near k = (0, 0.89, 0)", "band_gap_with_spin_orbit_eV": null}, "ground_state": {"method": "r²SCAN+rVV10", "program": "our DFT code", "energy_above_hull_meV_per_atom": 1, "band_gap_eV": 1.56, "magnetic_order_without_4f_moments": "none"}, "run_times": {"this_property": ["Our DFT code, HSE06 single point with band energies (12 atoms, 3×3×3 k-mesh, bands at 9 k-points): 6.4 min on 16 vCPUs (Intel Xeon)."]}}